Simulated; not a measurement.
{"formula": "Cs2RbMnF6", "space_group": "I4/m", "property": "relaxed structure and formation energy", "method": {"name": "r²SCAN+U (U = 1.7 eV on Mn)", "program": "dft", "known_error": "On oxides and halides with a U in our tests, it missed measured formation enthalpies by 0.03 eV per atom and volumes by 1% on average. Its competing phases and elements may have used any of our builds. Put on one zero, their energies agreed within 0.13 meV per atom in nine of ten, but about one magnetic run in fifty ended in another state."}, "notes": ["A learned potential took the relaxation's first steps, and DFT finished it. No distortion of lower symmetry was looked for, except any that an order of spins or orbitals brings, so the crystal may be unstable against one.", "The hull is built from a list of measured and predicted phases of these elements, in the same method. Most of those were relaxed by a learned potential and then loosely by DFT, which in a few left the potential's cell as it was.", "The energies of the metals with a U, and of O₂, F₂ and Cl₂, each have a shift that is fitted to measured formation enthalpies.", "In our tests on fluorides of Cr and Co, the method favoured the metal's higher valence by about 0.2 eV per metal atom, which bears on the energy above the hull.", "A label such as F1 counts that element's sites, in the structure's order.", "The formation energy is relative to bcc Cs, bcc Rb, Mn's fitted energy and F₂'s fitted energy.", "In our tests on five chlorides and bromides, the gap in r²SCAN with a U was up to 1.5 eV too narrow. We have tested no fluoride, whose gap may be several eV too narrow.", "r²SCAN+U can choose the wrong magnetic order, or give one to a crystal that really has none."], "caution": "Some of these results are doubtful; see the notes after them.", "values": {"formation_energy_eV_per_atom": -3.0, "energy_above_hull_meV_per_atom": 0, "band_gap_eV": 1.71, "gap_is_direct": false, "least_direct_gap_eV": 1.75, "density_g_per_cm3": 4.4, "volume_Å3_per_atom": 19.62, "magnetic_order": "ferromagnetic", "kind_of_order_is_decided_in_this_method": false, "net_moment_μB_per_formula_unit": 4.0, "dimensions_of_bonding": 3, "is_polar": false, "nearest_neighbours_Å": {"Mn–F": 1.87, "Rb–F": 2.67, "Cs–F": 3.22}, "neighbours": {"Cs": "12 F (4 at 3.22, 4 at 3.29 and 4 at 3.34 Å) [distorted CsF₁₂ cuboctahedron]", "Rb": "6 F at 2.67 Å [RbF₆ octahedron]", "Mn": "6 F (4 at 1.87 and 2 at 2.10 Å) [MnF₆ octahedron, uneven bonds]", "F1": "1 Mn at 2.10 Å, 1 Rb at 2.67 Å and 4 Cs at 3.22 Å", "F2": "1 Mn at 1.87 Å, 1 Rb at 2.67 Å and 4 Cs (2 at 3.29 and 2 at 3.34 Å)"}, "shortest_distances_of_other_pairs_Å": {"Cs–Rb": 4.0, "Cs–Mn": 4.0}, "lowest_mixture_of_other_formulas": [{"formula": "Cs2MnF5", "space_group": "P4/mmm", "share_of_atoms": 0.8, "formation_energy_eV_per_atom": -3.012, "structure_is_from": "the Materials Project"}, {"formula": "RbF", "space_group": "Fm-3m", "share_of_atoms": 0.2, "formation_energy_eV_per_atom": -2.881, "structure_is_from": "the Materials Project"}], "energy_above_that_mixture_meV_per_atom": -14}, "structure": {"cell": {"a": 6.417, "c": 9.531}, "sites": [["Cs", "4d", 0, 0.5, 0.25], ["Rb", "2a", 0, 0, 0], ["Mn", "2b", 0, 0, 0.5], ["F", "4e", 0, 0, 0.2796], ["F", "8h", 0.2896, 0.2979, 0]], "relaxed_in": "r²SCAN+U (U = 1.7 eV on Mn)", "before_relaxation": {"source": "a calculated one from the Open Quantum Materials Database", "space_group": "I4/m", "cell": {"a": 6.28, "c": 9.28}, "sites": [["Cs", "4d", 0, 0.5, 0.25], ["Rb", "2a", 0, 0, 0], ["Mn", "2b", 0, 0, 0.5], ["F", "4e", 0, 0, 0.2756], ["F", "8h", 0.2628, 0.3202, 0]]}}, "notes_on_the_results": {"notes": ["Another state ties with parallel spins, which are shown by convention.", "The lowest orders that were compared lie within 1 meV per magnetic atom of each other, so in this method the crystal would order only below about 10 K, if at all, unless other pairs of spins couple more strongly.", "The crystal's structure is within 0.1 Å of space group I4/mmm.", "Another structure of this formula, one from OQMD in space group I4/m, is level with the crystal, and has nearly the same volume.", "The magnetic order is undecided, since the lowest states are too close to rank with confidence.", "Occupations of the d shells' natural orbitals, out of 1 for each spin, with U = 1.7 eV on Mn: Mn, majority 1.00 × 2, 0.99 × 2, 0.34 and minority 0.21, 0.14, 0.08, 0.06 × 2.", "The electrons with a U may settle in several states, and this is the lowest that a search found in this cell.", "The band gap is indirect, from the zone-boundary point k = (0.5, 0, 0.5) to the zone-boundary point k = (0.5, 0.5, 0). Both edges of the gap belong to the majority spin. The least direct gap within one spin lies at the zone-boundary point k = (0.5, 0.5, 0.5). Here k is in the reciprocal axes of the conventional cell."]}, "run_times": {"relaxation_and_ground_state": ["The learned potential PET-OMat, first guess at the structure, which DFT may not use (10 atoms): 8 s on 4 vCPUs (Intel Xeon).", "r²SCAN+U single point, 8 runs (spin-polarised): from 9 s (10 atoms, 3×3×3 k-mesh, light settings) to 18 s (20 atoms, 16 k-points, light settings) on 4 vCPUs (Intel Xeon), summing to 99 s.", "r²SCAN+U single point (20 atoms, 32 k-points, spin-polarised, light settings): 14 s on 16 vCPUs (Intel Xeon).", "r²SCAN+U search for the lowest filling of the orbitals, 2 runs (10 atoms, 16 k-points, spin-polarised, light settings): 10 s each on 4 vCPUs (Intel Xeon).", "r²SCAN+U relaxation, 6 runs (spin-polarised): from 11 s (10 atoms, 6×6×6 k-mesh, 2 steps) to 44 s (20 atoms, 30 k-points, 13 steps) on 16 vCPUs (Intel Xeon), summing to 2.1 min.", "r²SCAN+U single point with band energies, 2 runs (10 atoms, 6×6×6 k-mesh, spin-polarised): 16 s (bands at 62 k-points) and 17 s (bands at 55 k-points) on 16 vCPUs (Intel Xeon).", "Together these used 55 vCPU-minutes."]}}